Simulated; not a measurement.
{"formula": "Sc2GaSb", "space_group": "Cmcm", "property": "plasma frequency and Fermi velocity", "method": {"name": "r²SCAN", "program": "The DFT code and BoltzTraP2 26.3.1", "known_error": "In our tests on 28 metals, its plasma frequencies missed the measured ones by 13% in the median and were mostly too high, most of all in the magnets Fe and FeSn, at 1.7 and 2.6 times the measured."}, "notes": ["BoltzTraP2 interpolated the bands from 3565 irreducible k-points. The sums over the Fermi surface are at 300 K, without spin–orbit coupling. The plasma frequency is Drude's, unscreened. All electrons are taken to have one mean free path λ, which isn't calculated. Correlations that make electrons heavier are left out."], "values": {"plasma_frequency_eV": 2.46, "rms_fermi_velocity_1e5_m_per_s": 3.9, "resistivity_times_mean_free_path_1e-16_ohm_m2": 33.4, "lowest_plasma_frequency_eV": 1.56, "highest_plasma_frequency_eV": 2.82, "resistivity_times_mean_free_path_along_best_axis_1e-16_ohm_m2": 25.7, "resistivity_times_mean_free_path_along_worst_axis_1e-16_ohm_m2": 77.8}, "structure": {"cell": {"a": 4.155, "b": 21.854, "c": 4.024}, "sites": [["Sc", "4c", 0, 0.0583, 0.25], ["Sc", "4c", 0, 0.324, 0.25], ["Ga", "4c", 0, 0.4621, 0.25], ["Sb", "4c", 0, 0.1882, 0.25]], "relaxed_in": "r²SCAN", "starting_structure": "a calculated one from the Alexandria database"}, "ground_state": {"method": "r²SCAN", "program": "dft", "energy_above_hull_meV_per_atom": 41, "magnetic_order": "none"}, "notes_on_the_results": {"notes": ["The plasma frequency is 2.82 eV along a, 2.80 along c and 1.56 along b, with a root mean square of 2.46. On their own k-mesh, these sums have 0.35 states per eV and atom at the Fermi level.", "The resistivity times λ is 25.7 × 10⁻¹⁶ Ω m² along c, 26.2 along a and 77.8 along b, with a harmonic mean of 33.4."]}, "run_times": {"this_property": ["r²SCAN single point with band energies (8 atoms, 240 k-points, bands at 96 k-points): 17 s on 4 vCPUs (AMD EPYC).", "r²SCAN single point with band energies, 9 runs (8 atoms, 240 k-points): from 11 s (bands at 212 k-points) to 29 s (bands at 1,783 k-points) on 16 vCPUs (AMD EPYC), summing to 2.8 min.", "BoltzTraP2, band interpolation and Boltzmann transport, 4 runs (8 atoms, 7 bands): from 4 s (96 irreducible k-points) to 15 s (1,368 irreducible k-points) on 4 vCPUs (AMD EPYC), summing to 30 s.", "BoltzTraP2, band interpolation and Boltzmann transport (8 atoms, 7 bands, 3,565 irreducible k-points): 44 s on 32 vCPUs (Intel Xeon).", "Together these used 71 vCPU-minutes."]}}